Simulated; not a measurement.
{"formula": "Ac2O3", "space_group": "P-3m1", "property": "elastic stiffness", "method": {"name": "r²SCAN, from the stresses under strains of about 1% with the atoms relaxed, at 0 K", "program": "dft", "known_error": "In our tests of r²SCAN on semiconductors and insulators without moments, the bulk modulus was typically 6% from the measured one (167 crystals), and the shear modulus 4%, mostly too high (57)."}, "notes": ["The constants are the independent ones, in Voigt's notation, with x along a and y in the plane of a and b.", "The first three moduli are a polycrystal's, as Hill's means of Reuss's and Voigt's bounds, and they give the sound speeds and the Debye temperature. The hydrostatic bulk modulus is a single crystal's, in the limit of zero pressure. The minimum conductivity is Cahill's estimate of what vibrations alone would carry in the same solid fully disordered, at high temperature, and isn't the crystal's.", "An elastically stable crystal can still have unstable vibrations.", "The values leave out spin–orbit coupling.", "The remaining notes are on the crystal's structure and ground state.", "The gap in r²SCAN is typically 20 to 30% too narrow, by our tests.", "With spin–orbit coupling a gap in r²SCAN is usually too narrow, so it needn't be nearer the real one than the gap without."], "caution": "Some of these results are doubtful; see the notes after them.", "structure": {"cell": {"a": 4.095, "c": 6.315}, "sites": [["Ac", "2d", "1/3", "2/3", 0.2453], ["O", "1a", 0, 0, 0], ["O", "2d", "1/3", "2/3", 0.6445]], "relaxed_in": "r²SCAN", "starting_structure": "a measured one from the Crystallography Open Database"}, "values": {"bulk_modulus_GPa": 108, "shear_modulus_GPa": 40.0, "young_modulus_GPa": 107, "poisson_ratio": 0.33, "elastically_stable": true, "elastic_constants_GPa": {"C11": 190, "C12": 113, "C13": 73.7, "C33": 118, "C44": 56.5, "C14": 25.0}, "density_g_per_cm3": 9.09, "hydrostatic_bulk_modulus_GPa": 102, "bulk_modulus_bounds_GPa": [102, 113], "shear_modulus_bounds_GPa": [33.6, 46.3], "universal_anisotropy_index": 2.0, "bulk_over_shear_modulus": 2.69, "young_moduli_along_x_y_z_GPa": [88.0, 88.0, 81.9], "linear_compressibilities_along_x_y_z_per_TPa": [1.77, 1.77, 6.28], "longitudinal_sound_speed_km_per_s": 4.21, "transverse_sound_speed_km_per_s": 2.1, "mean_sound_speed_km_per_s": 2.35, "debye_temperature_K": 266, "minimum_lattice_thermal_conductivity_W_per_m_K": 0.67}, "measured": ["Measured: density 9.19 g/cm³ (printed as specific gravity).", "Measured: density 9.19 g/cm³ (hexagonal, 293 K).", "Measured: density 9.19 g/cm³ (hexagonal La2O3 type, X-ray diffraction)."], "ground_state": {"method": "r²SCAN", "program": "dft", "energy_above_hull_meV_per_atom": 0, "magnetic_order": "none"}, "notes_on_the_results": {"notes": ["The crystal is so anisotropic that its polycrystal's shear modulus, and what follows from that, is only a rough guide."]}, "run_times": {"this_property": ["r²SCAN relaxation in a fixed cell for the elastic constants, 4 runs (5 atoms, 240 k-points): from 40 s to 54 s (both of those: 5 steps) on 4 vCPUs (AMD EPYC), summing to 3.1 min."]}}